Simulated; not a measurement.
{"formula": "ScTiIr2", "space_group": "P4/mmm", "property": "Mössbauer parameters", "of": {"nucleus": "193Ir"}, "method": {"name": "r²SCAN", "program": "dft", "known_error": "These runs use's own PAW data, which differ from the ground state's."}, "notes": ["Spin–orbit coupling is left out, which can move the gradients at and beside Ir. In our tests it moved some heavy elements' by next to nothing, and Bi's in Bi₂Se₃ by over half.", "Where the asymmetry is near 1, the signs and Vzz's axis say little."], "caution": "The crystal's structure or ground state is in some doubt; see the notes after the results.", "values": {"sites": {"Ir": {"isomer_shift_mm_per_s": 1.29, "quadrupole_splitting_mm_per_s": -1.86, "Vzz_1e21_V_per_m2": -10.6, "asymmetry": 0.93, "Vzz_axis": "along c (towards a neighbouring Ir)"}}}, "structure": {"cell": {"a": 4.551, "c": 3.038}, "sites": [["Sc", "1a", 0, 0, 0], ["Ti", "1c", 0.5, 0.5, 0], ["Ir", "2e", 0, 0.5, 0.5]], "relaxed_in": "r²SCAN", "starting_structure": "a calculated one from the Alexandria database"}, "ground_state": {"method": "r²SCAN", "program": "dft", "energy_above_hull_meV_per_atom": 74, "magnetic_order": "none"}, "notes_on_the_results": {"notes": ["The parameters are for atoms at rest. Velocities are for the γ ray of 73 keV. The splitting has the sign of eQVzz, for the ground level's tabulated quadrupole moment Q of +751 mb (Stone, IAEA, INDC(NDS)-0833, 2021).", "By Löwdin's projections in the DFT code, Ir's d orbitals hold 8.07 electrons, and dxy + dx²−y² − (dxz + dyz)/2 − dz² is +0.07, with z along the axis of Vzz. These counts move charge from anions to cations, so they compare only between sites with like neighbours, and to about 0.03 electron. A positive imbalance makes Vzz more positive, but uneven p orbitals, which aren't counted, often outweigh it.", "The isomer shift is against Ir metal, from the density at the nucleus by a straight line that is fitted to the measured shifts of 7 sites. So few sites make the known error itself unsure, and five of them are complex ions, which we calculated in salts of our own choice.", "The remaining notes are on the crystal's structure and ground state.", "Another structure of this formula, one from Alexandria in space group P4/mmm too but with its atoms arranged differently, lies 61 meV per atom below the crystal."]}, "run_times": {"this_property": ["r²SCAN single point with electric field gradients (4 atoms, 16,200 k-points): 32 s on 4 vCPUs (AMD EPYC).", "r²SCAN single point with electric field gradients on a coarser k-mesh as a check (4 atoms, 6,084 k-points): 51 s on 4 vCPUs (Intel Xeon).", "r²SCAN single point (4 atoms, 3,328 k-points): 19 s on 4 vCPUs (AMD EPYC).", "Together these used 6.8 vCPU-minutes."]}}